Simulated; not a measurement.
{"formula": "Ca3BiP", "space_group": "C2/c", "property": "refractive index and optical absorption", "method": {"name": "r²SCAN with spin–orbit coupling, by independent particles, with the shift that would give HSE06's gap without the coupling, and without excitons, local fields or phonons", "program": "dft", "known_error": "In our tests it missed 15 measured gaps of compounds of Tl, Pb or Bi by 0.4 eV on average, mostly too low, and eight refractive indices were 4% too high."}, "notes": ["Each transition is smeared by 0.1 eV, which limits how well an onset is placed.", "The remaining notes are on the crystal's structure and ground state.", "Without spin–orbit coupling, the gap in r²SCAN+rVV10 of a compound of Pb, Bi or Po can be far wider than the real one, as it is in PbTe and Bi₂Te₃.", "With spin–orbit coupling a gap in r²SCAN+rVV10 is usually too narrow, so it needn't be nearer the real one than the gap without."], "caution": "Some of these results are doubtful; see the notes after them.", "values": {"refractive_index_at_long_wavelengths": 3.07, "electronic_permittivity": 9.42, "refractive_index_at_589_nm": 4.01, "refractive_index_at_589_nm_by_polarisation": {"along b": 3.91, "at 35° from a": 3.95, "at 54° from c": 4.17}, "birefringence_at_long_wavelengths": 0.078, "birefringence_at_589_nm": 0.263, "abbe_number": null, "onset_of_direct_absorption_at_1_per_μm_eV": 1.29, "onset_above_band_gap_eV": 0.19, "onset_of_direct_absorption_at_10_per_μm_eV": 1.89, "direct_absorption_at_589_nm_per_μm": 18, "efficiency_of_an_ideal_solar_cell_0.5_μm_thick_by_direct_absorption_percent": 29.4}, "structure": {"cell": {"a": 13.306, "b": 7.585, "c": 13.103, "beta": 109.11}, "sites": [["Ca", "8f", 0.0771, 0.2338, 0.0764], ["Ca", "8f", 0.1493, 0.4703, 0.8309], ["Ca", "8f", 0.1596, 0.0326, 0.3642], ["Bi", "8f", 0.1328, 0.2096, 0.6295], ["P", "4c", 0.25, 0.25, 0], ["P", "4e", 0, 0.2682, 0.25]], "relaxed_in": "r²SCAN+rVV10", "starting_structure": "a calculated one from the Alexandria database"}, "ground_state": {"method": "r²SCAN+rVV10", "program": "dft", "energy_above_hull_meV_per_atom": 23, "magnetic_order": "none"}, "notes_on_the_results": {"notes": ["Every transition is moved up by 0.03 eV, which without the coupling would make the least direct gap 1.42 eV, as in HSE06. The coupling narrows r²SCAN's least direct gap by 0.32 eV, to 1.07 eV, which the shift makes 1.10 eV. It narrows r²SCAN's band gap by 0.32 eV, and the same change turns the 1.42 eV in HSE06 into 1.10 eV.", "Some polarisation reaches 1 per μm at 1.10 eV, and at 1.35 eV all of them do, a spread of 0.25 eV. The first polarisation lies along b and the last at 35° from c, 90° apart. In between, the strongest absorption falls back to 0.76 per μm, at 1.23 eV.", "Up to 8 eV, the mean ε₂, smoothed by 0.1 eV, has a peak of 15 at 2.7 eV.", "Light of 589 nm lies above the direct gap, so the index there is the real part of a complex one, which we haven't tested and which can change fast with the wavelength. The mean index rises by 0.1140 from 656 to 486 nm, for an Abbe number of 26.5, which doesn't count, since the crystal absorbs at or near those wavelengths.", "Sunlight (AM1.5G) offers 44.3 mA/cm² above the band gap of 1.10 eV, of which a film 500 nm thick on a mirror, with no reflection at its front, absorbs 39.8. With only the radiative loss of a perfect absorber with that gap, a film's efficiency would be 29.4%.", "Without the coupling, by the same functional and shift, absorption would reach 1 per μm at 1.59 eV, which is 0.17 eV above its band gap of 1.42 eV; the spread between polarisations would be 0.26 eV; at 589 nm the absorption would be 11 per μm and the index 3.88; a film's efficiency would be 29.8%.", "The remaining notes are on the crystal's structure and ground state.", "The crystal lies 23 meV per atom above another structure of this formula, one from OQMD in space group Pnma."]}, "run_times": {"this_property": ["r²SCAN single point (20 atoms, 18 k-points): 20 s on 4 vCPUs (Intel Xeon).", "r²SCAN single point (20 atoms, 64 k-points): 11 s on 16 vCPUs (Intel Xeon).", "r²SCAN single point with band energies (20 atoms, 18 k-points, bands at 60 k-points): 20 s on 16 vCPUs (Intel Xeon).", "r²SCAN single point with band energies (20 atoms, 18 k-points, bands at 5 k-points): 14 s on 4 vCPUs (Intel Xeon).", "HSE06 single point with band energies (20 atoms, 24 k-points, bands at 3 k-points): 34 s on 32 vCPUs (Intel Xeon).", "r²SCAN+SOC single point with band energies (20 atoms, 18 k-points, with a search for the band edges over many further k-points): 23 s on 16 vCPUs (Intel Xeon).", "r²SCAN+SOC single point with independent-particle optics (20 atoms, 32 k-points, 256-point k-mesh for the optics, 538 bands): 12 min on 16 vCPUs (Intel Xeon).", "r²SCAN single point with independent-particle optics (20 atoms, 32 k-points, 256-point k-mesh for the optics, 269 bands): 57 s on 16 vCPUs (Intel Xeon).", "r²SCAN single point with independent-particle optics (20 atoms, 30 k-points, 269 bands, k·p interpolation between the k-points): 2.3 min on 4 vCPUs (Intel Xeon).", "Together these used 4.1 vCPU-hours."]}}